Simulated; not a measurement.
{"formula": "Mn3Pd12In", "space_group": "P4/mmm", "property": "relaxed structure and formation energy", "method": {"name": "r²SCAN", "program": "dft", "known_error": "On magnetic metals in our tests, it missed measured formation enthalpies by 0.08 eV per atom and volumes by 2% on average. Its competing phases and elements may have used any of our builds. Put on one zero, their energies agreed within 0.13 meV per atom in nine of ten, but about one magnetic run in fifty ended in another state."}, "notes": ["A learned potential took the relaxation's first steps, and DFT finished it. No distortion of lower symmetry was looked for, except any that an order of spins or orbitals brings, so the crystal may be unstable against one.", "The hull is built from a list of measured and predicted phases of these elements, in the same method. Most of those were relaxed by a learned potential and then loosely by DFT, which in a few left the potential's cell as it was.", "In our tests the cohesive energies of 22 transition metals missed by 0.4 eV per atom on average, and a compound carries its elements' errors in proportion.", "The states at the Fermi level are averaged over about 0.1 eV.", "A label such as Mn1 counts that element's sites, in the structure's order.", "The formation energy is relative to antiferromagnetic δ-Mn (lower in r²SCAN than its usual form), fcc Pd (ferromagnetic in r²SCAN, unlike the real metal; the moments lower that metal by about 10 meV per Pd atom) and tetragonal In.", "Our list of phases has no other structure of this formula, so none was compared.", "r²SCAN can give a metal moments that are too large, or that the real one lacks, and can choose the wrong order."], "caution": "Some of these results are doubtful; see the notes after them.", "values": {"formation_energy_eV_per_atom": -0.387, "energy_above_hull_meV_per_atom": 12, "cohesive_energy_eV_per_atom": 4.22, "band_gap_eV": 0.0, "states_at_fermi_level_per_eV_per_atom": 0.83, "unenhanced_sommerfeld_coefficient_mJ_per_K2_per_mol_of_atoms": 1.96, "density_g_per_cm3": 10.68, "volume_Å3_per_atom": 15.13, "magnetic_order": "ferromagnetic", "kind_of_order_is_decided_in_this_method": false, "net_moment_μB_per_formula_unit": 14.8, "dimensions_of_bonding": 3, "is_polar": false, "nearest_neighbours_Å": {"Mn–Pd": 2.75, "Pd–Pd": 2.75, "Pd–In": 2.77}, "neighbours": {"Mn1 and Mn2": "12 Pd at 2.75 to 2.77 Å [cuboctahedron]", "Pd1, Pd3 and Pd4": "8 Pd at 2.75 to 2.77 Å and 4 Mn at 2.75 to 2.77 Å [cuboctahedron]", "Pd2": "4 In at 2.77 Å and 8 Pd at 2.84 Å [cuboctahedron]", "Pd5": "2 Mn at 2.75 Å, 8 Pd (2 at 2.76, 4 at 2.77 and 2 at 2.84 Å) and 2 In at 2.84 Å [cuboctahedron]", "In": "12 Pd (4 at 2.77 and 8 at 2.84 Å) [cuboctahedron]"}, "shortest_distances_of_other_pairs_Å": {"Mn–Mn": 3.88, "In–In": 3.92, "Mn–In": 3.98}, "lowest_mixture_of_other_formulas": [{"formula": "MnPd3", "space_group": "I4/mmm", "share_of_atoms": 0.75, "formation_energy_eV_per_atom": -0.364, "structure_is_from": "the Materials Project"}, {"formula": "Pd3In", "space_group": "I4/mmm", "share_of_atoms": 0.25, "formation_energy_eV_per_atom": -0.503, "structure_is_from": "the Materials Project"}], "energy_above_that_mixture_meV_per_atom": 12}, "structure": {"cell": {"a": 3.923, "c": 15.729}, "sites": [["Mn", "1a", 0, 0, 0], ["Mn", "2g", 0, 0, 0.2469], ["Pd", "1c", 0.5, 0.5, 0], ["Pd", "1d", 0.5, 0.5, 0.5], ["Pd", "2h", 0.5, 0.5, 0.2458], ["Pd", "4i", 0, 0.5, 0.123], ["Pd", "4i", 0, 0.5, 0.3693], ["In", "1b", 0, 0, 0.5]], "relaxed_in": "r²SCAN", "before_relaxation": {"source": "a calculated one from the Alexandria database", "space_group": "P4/mmm", "cell": {"a": 3.956, "c": 15.762}, "sites": [["Mn", "1a", 0, 0, 0], ["Mn", "2g", 0, 0, 0.2467], ["Pd", "1c", 0.5, 0.5, 0], ["Pd", "1d", 0.5, 0.5, 0.5], ["Pd", "2h", 0.5, 0.5, 0.2457], ["Pd", "4i", 0, 0.5, 0.1229], ["Pd", "4i", 0, 0.5, 0.3686], ["In", "1b", 0, 0, 0.5]]}}, "notes_on_the_results": {"notes": ["The relaxed crystal is itself among the listed phases, one from Alexandria.", "The magnetic order is undecided, since the lowest states are too close to rank with confidence."]}, "run_times": {"relaxation_and_ground_state": ["The learned potential PET-OMat, first guess at the structure, which DFT may not use (16 atoms): 7 s on 4 vCPUs (AMD EPYC).", "r²SCAN single point, 3 runs (16 atoms, spin-polarised): from 15 s (32 k-points) to 24 s (200 k-points, light settings) on 4 vCPUs (AMD EPYC), summing to 61 s.", "r²SCAN single point, 19 runs (spin-polarised): from 11 s (16 atoms, 243 k-points, light settings) to 6.3 min (64 atoms, 288 k-points) on 16 vCPUs, summing to 18 min.", "r²SCAN relaxation, 5 runs (spin-polarised): from 20 s (16 atoms, 196 k-points, 5 steps) to 21 min (64 atoms, 288 k-points, 4 steps) on 16 vCPUs, summing to 26 min.", "r²SCAN single point with band energies (16 atoms, 1,152 k-points, bands at 111 k-points, spin-polarised): 67 s on 16 vCPUs (AMD EPYC).", "Together these used 12 vCPU-hours."]}}